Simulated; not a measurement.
{"formula": "LiIn(CO3)2", "space_group": "R-3", "property": "refractive index and optical absorption", "method": {"name": "r²SCAN by independent particles, moved to HSE06's gap, without excitons, local fields, phonons or spin–orbit coupling", "program": "dft", "known_error": "In our tests on 54 crystals with direct gaps over 1.2 eV, it missed the refractive index measured below the gap by 3% on average, while Abbe numbers were about a quarter too high, and absorption near the edge was often only half the measured."}, "notes": ["Local fields, which are strong in a molecule or a molecular ion, would lower the index most along its bonds, and can halve the birefringence, though they hardly changed a carbonate's.", "The remaining notes are on the crystal's structure and ground state.", "The gap in r²SCAN is typically 20 to 30% too narrow, by our tests."], "structure": {"cell": {"a": 4.738, "c": 15.308}, "sites": [["Li", "3a", 0, 0, 0], ["In", "3b", 0, 0, 0.5], ["C", "6c", 0, 0, 0.2487], ["O", "18f", 0.0072, 0.2747, 0.7511]], "relaxed_in": "r²SCAN", "starting_structure": "a guess, made by putting other elements into another crystal's structure, and relaxing or resizing it with learned potentials"}, "values": {"refractive_index_at_long_wavelengths": 1.72, "electronic_permittivity": 2.95, "refractive_index_at_589_nm": 1.74, "refractive_index_at_589_nm_by_polarisation": {"across c": 1.81, "along c": 1.59}, "birefringence_at_long_wavelengths": 0.21, "birefringence_at_589_nm": 0.221, "abbe_number": 55, "onset_of_direct_absorption_at_1_per_μm_eV": 6.24, "onset_above_band_gap_eV": 0.83, "onset_of_direct_absorption_at_10_per_μm_eV": 6.53, "direct_absorption_at_589_nm_per_μm": 0, "efficiency_of_an_ideal_solar_cell_0.5_μm_thick_by_direct_absorption_percent": 0.0}, "ground_state": {"method": "r²SCAN", "program": "dft", "energy_above_hull_meV_per_atom": 0, "magnetic_order": "none"}, "notes_on_the_results": {"notes": ["Every transition is moved up by 1.19 eV, which makes the least direct gap 6.24 eV, as in HSE06. The band gap in HSE06 is 5.41 eV, and without phonons nothing is absorbed between the two.", "The transition across r²SCAN's least direct gap, at Γ, is allowed: its Kane energy 2|p|²/m is 1.80 eV, as a mean over polarisations (2.7 across c and 0.00 along c). That is summed over the 2 transitions within about 0.03 eV of the lowest.", "Some polarisation reaches 1 per μm at 6.24 eV, and at 6.46 eV all of them do, a spread of 0.22 eV. By axis, it is first reached at 6.24 eV across c and 6.46 eV along c.", "Up to 13 eV, the mean ε₂, smoothed by 0.1 eV, has peaks of 2.4 at 7.2 eV, 4.2 at 9.1 eV and 2.3 at 12.1 eV.", "The onsets share the error of HSE06's gap. In our tests on crystals other than halides to which it gave 4 to 6 eV, HSE06 missed 14 measured band gaps by 0.4 eV on average, nearly always too narrow, and 28 edges of absorption by as much, either way."]}, "run_times": {"this_property": ["HSE06 single point with band energies (10 atoms, 4×4×4 k-mesh, bands at 2 k-points): 12 s on 16 vCPUs (Intel Xeon).", "r²SCAN single point with independent-particle optics (10 atoms, 196 k-points, 55 bands, k·p interpolation between the k-points): 17 s on 4 vCPUs (Intel Xeon).", "r²SCAN single point with independent-particle optics (10 atoms, 196 k-points, 1 k-point for the optics, 18 empty bands): 5 s on 4 vCPUs (Intel Xeon).", "Together these used 4.7 vCPU-minutes."]}}